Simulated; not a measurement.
{"formula": "Ag2Mo2O7", "space_group": "P-1", "property": "point defect", "of": {"defect": "Cd on Ag's site", "site": ["Ag", "2i", 0.2266, 0.7286, 0.5428]}, "method": {"name": "HSE06 supercell at one k-point, with the atoms held where r²SCAN left them after a search in PBEsol, and corrected for its size", "program": "VASP 6.6.1, with our DFT code for the band gap and the permittivities, and pydefect 0.10.1 for the correction"}, "notes": ["Charges from +1 to −1 were calculated, in a supercell of 88 atoms whose images lie 10.0 Å apart. There, at one mean-value k-point, away from Γ, VASP relaxed twelve defect structures with PBEsol, and then, with r²SCAN, the best at each charge that the defect held. A relaxation stops, often at its first step in the second functional, once it is predicted to gain under 4 meV more in the first or 8 meV in the second, and that gain is counted. One that runs out of steps may have up to 50 meV left. The size correction (after Kumagai and Oba) uses a static permittivity of 10 to 24 by axis. Of two sites it is on the one that is lowest at a charge of +1, by 0.09 eV in PBEsol. Its other charges were started only there, and on another site its levels may differ.", "Only the nearest neighbours are listed, so longer bonds may be left out.", "In such a compound of Mo, HSE06's gap may be too wide as well as too narrow, and the levels' depths err with it.", "The remaining notes are on the crystal's structure and ground state.", "r²SCAN puts Cu's and Ag's filled d levels too high, so such a compound's gap is typically 0.8 to 1.5 eV too narrow, and can close."], "caution": "Some of these results are doubtful; see the notes after them.", "values": {"host_band_gap_eV": 3.08, "stable_charges": [1, 0], "further_charges_may_be_stable": true, "transition_levels": [{"charges": "+1/0", "above_valence_band_eV": 2.49, "below_conduction_band_eV": 0.6}]}, "structure": {"cell": {"a": 6.07, "b": 7.523, "c": 7.672, "alpha": 111.51, "beta": 92.5, "gamma": 113.14}, "sites": [["Ag", "2i", 0.2061, 0.2135, 0.2255], ["Ag", "2i", 0.2266, 0.7286, 0.5428], ["Mo", "2i", 0.2408, 0.7295, 0.0433], ["Mo", "2i", 0.3293, 0.3247, 0.7472], ["O", "2i", 0.075, 0.3789, 0.8928], ["O", "2i", 0.1388, 0.7502, 0.8383], ["O", "2i", 0.1669, 0.0537, 0.6667], ["O", "2i", 0.2501, 0.3902, 0.5647], ["O", "2i", 0.3571, 0.6409, 0.2682], ["O", "2i", 0.374, 0.9904, 0.2174], ["O", "2i", 0.4955, 0.3347, 0.0329]], "relaxed_in": "r²SCAN", "starting_structure": "a measured one from the Crystallography Open Database"}, "ground_state": {"method": "r²SCAN", "program": "our DFT code", "energy_above_hull_meV_per_atom": 0, "magnetic_order": "none"}, "notes_on_the_results": {"notes": ["VASP then ran HSE06 on three of the defect's structures and on the perfect cell, with the atoms held. Those are the states that were stable in r²SCAN or might become so, and the hybrid hasn't tested any other charge. The valence-band top is the perfect cell's highest level, moved by r²SCAN's step from its k-point to the true top, and the gap of 3.1 eV is HSE06's by our DFT code.", "As the Fermi level rises through the gap, the defect's charge goes from +1 to 0. (+1/0) lies 2.49 eV above the valence-band top and 0.60 eV below the conduction-band bottom. No negative state was found to be stable in the gap (but no starting structure put a second electron into the first one's distortion).", "Counting from the valence-band top, the study from r²SCAN's energies, in the same gap, has (+1/0) at 2.42 eV. That study's energy at a charge of 0 isn't plain r²SCAN's, whose self-interaction tends to spread a carrier. The trapped electron's energy is taken from its orbital, as calculated in the same structure without that carrier.", "At a charge of +1, it has 6 O at 2.22 to 2.50 Å, where Ag had 6 O at 2.24 to 2.67 Å. At a charge of 0, with one unpaired electron and 70% of the atoms' spin on one Mo, it has 6 O at 2.18 to 2.56 Å, where Ag had 6 O at 2.24 to 2.67 Å.", "At a charge of 0, HSE06 leaves a force of 1.2 eV/Å, net of any in the perfect cell, on an atom, so that state might gain up to some tenths of an eV by relaxing. With self-interaction taken out, the study in r²SCAN traps an electron 0.66 eV from the conduction-band bottom, at a charge of 0. Methods can differ by half an eV or more on such a carrier, even on one structure.", "At a charge of −1 the extra electrons spread widely from each of the search's usual starting structures that settled in PBEsol, whose conduction band lies too low. So four distorted starting structures were relaxed again at a k-point where that band lies 0.22 eV higher. None gave a settled structure with those electrons localised in the gap. A DX centre isn't ruled out.", "Another form of this crystal is 2 meV per atom lower, so this one may be unstable to a distortion that this supercell can't hold."], "on_the_method": {"known_error": "Twenty donors' levels were 0.13 eV from measured ones on average, but the eight deeper than 0.1 eV were 0.3 off and the worst 1.2."}}, "run_times": {"this_property": ["Our DFT code, r²SCAN single point (22 atoms, 36 k-points): 15 s on 4 vCPUs (AMD EPYC).", "Our DFT code, HSE06 single point with band energies (22 atoms, 36 k-points, bands at 2 k-points): 2.8 min on 16 vCPUs (AMD EPYC).", "Our DFT code, r²SCAN single point with band energies (22 atoms, 64 k-points, bands at 4 k-points): 10 s on 16 vCPUs (AMD EPYC).", "Our DFT code, r²SCAN DFPT Γ-point phonons, permittivity and Born charges with their ground state (22 atoms, 64 k-points, further k-points of its own for the field's response): 92 s on 16 vCPUs (AMD EPYC).", "pydefect, finite-size charge corrections, 22 runs: 2 to 7 s each on 4 vCPUs, summing to 79 s.", "Its runs, timed or not, include those on the perfect crystal, and the semilocal search for the defect's structures."]}}